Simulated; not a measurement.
{"step": "RhCl2* → RhCl* + Cl*", "face": "Rh(211)", "about": "Part of a network of reactions for the thermal atomic layer deposition of Rh on itself. The slab was cut from the crystal at rev-vdW-DF2's lattice (a = 3.811 Å), and is 8.4 Å thick, with its lowest 50% of atoms held. It has (111) terraces three atoms wide, between (100) steps. In rev-vdW-DF2's tests of this slab with Cl, CO and an adatom, a finer k-mesh than the energies' moved an energy of adsorption by up to 0.02 eV (1.3%), a wider cell (where the site was the same) by 0.006 eV (0.4%), and more held layers by 0.03 eV (1.7%), where the percentages are of those energies' mean size. The clean slab has no moment in rev-vdW-DF2, but r²SCAN+rVV10 has a magnetic state that is 2 meV an atom lower, which isn't used.", "method": "Plane-wave PAW DFT in our DFT code. rev-vdW-DF2 made the structures and vibrations, from starts that learned potentials proposed, and r²SCAN+rVV10, optB88-vdW and RPBE are single points on those structures. optB88-vdW is close kin to rev-vdW-DF2, so their agreement shows little, and RPBE has no dispersion, so it binds large fragments too weakly. A star marks what is adsorbed. Each fragment is alone in its cell on a clean face, where a film that grows is crowded and rough. Energies are electronic, with no zero-point energy unless they say so. The slab is Rh72, with its lowest 36 atoms held, in a cell of 1.07 nm² by 25 Å, with a dipole correction. Its k-mesh is 2×2 shifted for structures and 3×3 for energies, which are extrapolated from a Gaussian smearing of 0.2 eV. Each energy had a search for lower electronic states. rev-vdW-DF2's also tested for a magnet, and the other methods have spin only where it found one. Wavenumbers are with the slab held still, so by the reduced mass the stretch of a bond to one of its atoms is too low, by up to about half where that atom is much the lighter. Reactants and products are each at their lowest found, and apart, from runs that aren't among those timed here. Atoms count as bonded within 1.22 times the sum of their covalent radii plus 0.1 Å, and hollows of different stacking aren't told apart.", "search": "The learned potential PET-MAD began 18 scans and 40 guesses with the bonds half made, and refined the lowest, which it also tried at 24 other places. Another learned potential climbed from 32 copies of the lowest tops. DFT tried 3 of the lowest paths, and a lower one may exist. Moves between sites and conformers are taken to be faster than the step. One calculator jumped between all these structures, which is the likely cause of any warning on its trajectory's energy.", "known_errors": ["Against 15 barriers of small molecules on Ru, Rh, Ir and NiAl, derived from measurements (three are those of functionals that match molecular beams, one of them RPBE), the mean absolute error was 0.41 eV (46% of the mean size) in rev-vdW-DF2, 0.50 (55%) in r²SCAN+rVV10, 0.35 (39%) in optB88-vdW and 0.16 (18%) in RPBE. On average rev-vdW-DF2 put the 7 from the gas 0.56 eV (77%) too low, the 5 splittings on the surface 0.29 eV (31%) too low and the 3 recombinations 0.28 eV (22%) too high. In rev-vdW-DF2, 29 differences between them of over 0.2 eV (0.87 on average) were 58% off, and 86% had the right sign. So rev-vdW-DF2 missed our pass mark (0.2 eV and 25%, with differences under 50% off and 85% right in sign). RPBE met it. Trends between faces are barely tested. No measured case had a halogen, a precursor or a large ligand, or was on Mo or a silicide.", "In all 26 whole reactions that were checked against tabulated enthalpies (of metal halides, carbonyls and RuO₄), all four methods put the way from the gaseous precursor to the film too far uphill, by a mean 1.6 to 1.9 eV a molecule (47% to 57% of the mean size). Their spread doesn't show this error, and how it's shared among the steps is unknown.", "A random 162 steps were searched again on PET-MAD alone, about three times as hard and from another seed. In rev-vdW-DF2 its top was over 0.1 eV lower (about 14% of a typical barrier) in 24, and that much higher in 11. Only 10 of the lower ones were converged saddles that lead to the products, and those were at most 0.5 eV lower.", "As a test of the program alone, VASP made r²SCAN+rVV10 single points on the same structures for 1099 steps of smaller fragments without spin. Its barriers differed from our DFT code's by a mean 0.004 eV (0.6% of their mean size), and by at most 0.03."], "outcome": "The top is a saddle that was converged on DFT's forces, with a negative curvature along its mode. DFT relaxations from its two sides gave the structures before and after it. Those could stop at 0.05 eV/Å, so either may be a shelf and no true minimum.", "top_above_the_reactants_eV": {"rev-vdW-DF2": 0.14, "r²SCAN+rVV10": 0.13, "optB88-vdW": 0.15, "RPBE": 0.11, "range": "0.04 eV, 30% of their mean size (0.02 eV without RPBE)"}, "reaction_energy_eV": {"rev-vdW-DF2": -0.36, "r²SCAN+rVV10": -0.36, "optB88-vdW": -0.35, "RPBE": -0.51, "range": "0.16 eV, 41% of their mean size (0.01 eV without RPBE)", "signs": "agree"}, "rates": {"about": "By transition-state theory, at kT/h over the highest in free energy of the top and the two sides, with no tunnelling, diffusion or count of equivalent paths. Where two fragments meet, a constant is per site, and is to be multiplied by both coverages. The adsorbate's atoms vibrate harmonically on a rigid slab, with imaginary modes and those under 50 cm⁻¹ raised to that, which understates the entropy of what is loosely bound.", "°C": [200, 300, 400], "forward": {"rev-vdW-DF2_zero_point_change_to_the_top_eV": -0.01, "rev-vdW-DF2_prefactor_over_the_top_at_300_°C_per_s": "2.6e+12", "log10_rate_constant_per_s": {"rev-vdW-DF2": [11.0, 11.3, 11.5], "r²SCAN+rVV10": [11.1, 11.4, 11.5], "optB88-vdW": [10.9, 11.2, 11.4], "RPBE": [11.3, 11.5, 11.6], "range": [0.4, 0.3, 0.2], "range_without_RPBE": [0.2, 0.2, 0.1]}}, "backward": {"rev-vdW-DF2_zero_point_change_to_the_top_eV": -0.01, "rev-vdW-DF2_prefactor_over_the_top_at_300_°C_per_s": "2.8e+12", "log10_rate_constant_per_s": {"rev-vdW-DF2": [7.3, 8.2, 8.8], "r²SCAN+rVV10": [7.4, 8.3, 8.9], "optB88-vdW": [7.2, 8.2, 8.8], "RPBE": [5.9, 7.1, 7.9], "range": [1.5, 1.2, 1.0], "range_without_RPBE": [0.2, 0.1, 0.1]}}}, "in_rev-vdW-DF2": {"apart": {"RhCl2*": "Rh to 5 Rh; Cl to 1 Rh; Cl to 2 Rh", "RhCl*": "Rh to 5 Rh; Cl to 2 Rh", "Cl*": "Cl to 2 Rh"}, "along_the_path": {"before": {"eV_against_the_top_on_the_structures_mesh": -0.12, "parting_Rh1–Cl2_Å": 2.41, "bonded": "Rh to 5 Rh; Cl to 1 Rh; Cl to 2 Rh"}, "top": {"eV_against_the_top_on_the_structures_mesh": 0.0, "parting_Rh1–Cl2_Å": 3.14, "bonded": "Rh to 5 Rh; Cl to 2 Rh (×2)"}, "after": {"eV_against_the_top_on_the_structures_mesh": -0.5, "parting_Rh1–Cl2_Å": 5.45, "bonded": "Rh to 5 Rh; Cl to 2 Rh (×2)"}}, "at_the_top": {"bonds_to_the_slab_Å": {"Rh1–Rh(s)": [2.55, 2.56, 2.59, 2.71, 2.74], "Cl2–Rh(s)": [2.45, 2.46], "Cl3–Rh(s)": [2.44, 2.45]}, "own_bonds_Å": {"Rh1–Cl3": 2.42}, "bader_charge_e": -0.65, "bader_charges_e": {"Rh1": 0.16, "Cl2": -0.42, "Cl3": -0.39}, "work_function_eV": {"clean": 5.15, "with_it": 5.2}, "d_band_centre_of_the_bonded_atoms_when_clean_eV": -1.75, "largest_move_of_a_slab_atom_Å": 0.09, "wavenumbers_cm-1": "59i 100 106 109 118 143 178 211 248", "structure_Å": "Rh1 0.00 0.00 0.74; Cl2 0.17 3.03 1.56; Cl3 -1.29 -1.57 2.07; Rh(s) -1.07 0.84 -1.41; Rh(s) 1.07 -0.89 -1.41; Rh(s) 1.40 1.63 -0.71; Rh(s) -0.35 -2.60 0.06; Rh(s) -2.50 -0.87 0.06; Rh(s) -0.75 3.40 -0.67; Rh(s) 1.71 4.20 0.03"}}, "run_times": ["a search for a fragment's poses with the learned potential PET-MAD (75 atoms): 397 s on 16 vCPUs (Intel Xeon).", "a search for a step's saddles with the learned potential PET-MAD (75 atoms): 774 s on 16 vCPUs (AMD EPYC).", "rev-vdW-DF2 search for a saddle and its ends in our DFT code, with the learned potential PET-MAD choosing the steps (75 atoms): 1,299 s on 16 vCPUs (Intel Xeon).", "rev-vdW-DF2 relaxation of a slab in our DFT code (72 atoms): 34 s on 16 vCPUs (AMD EPYC).", "rev-vdW-DF2 single point on a slab in our DFT code, with a search for lower electronic states, 3 runs (72 to 75 atoms): 25 to 645 s each on 16 vCPUs (AMD EPYC, Intel Xeon).", "r²SCAN+rVV10 single point on a slab in our DFT code, with a search for lower electronic states, 2 runs (72 to 75 atoms): 122 to 281 s each on 16 vCPUs (AMD EPYC, Intel Xeon).", "optB88-vdW single point on a slab in our DFT code, with a search for lower electronic states, 2 runs (72 to 75 atoms): 38 to 55 s each on 16 vCPUs (AMD EPYC, Intel Xeon).", "RPBE single point on a slab in our DFT code, with a search for lower electronic states, 2 runs (72 to 75 atoms): 29 to 45 s each on 16 vCPUs (AMD EPYC).", "searches for saddles and their ends with a learned potential, and not DFT (75 atoms): 39 s on one shared H100.", "rev-vdW-DF2 force constants of an adsorbate by finite differences in our DFT code (75 atoms): 438 s on 16 vCPUs (Intel Xeon)."]}